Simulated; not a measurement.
{"formula": "Ba2Ru7O18", "space_group": "P-1", "property": "effective masses", "method": {"name": "r²SCAN without spin–orbit coupling or phonons, as the bare bands' conductivity masses, averaged over each edge's carriers at 300 K", "program": "The DFT code and BoltzTraP2 26.3.1"}, "notes": ["A carrier's mass is the harmonic mean over directions.", "The distance to the next band is the least at one k-point, among the states within 0.1 eV of the edge.", "The moments are held in their order, which a real crystal may have lost at 300 K. Another order, even of nearly the same energy, can halve or double a heavy mass.", "The remaining notes are on the crystal's structure and ground state.", "A non-collinear magnetic order, of which none was calculated, may be lower.", "r²SCAN can choose the wrong magnetic order, or give one to a crystal that really has none."], "caution": "Some of these results are doubtful; see the notes after them.", "values": {"electron_mass_mₑ": 5.6, "electron_masses_by_direction_mₑ": {"at 6° from b": 2.8, "at 37° from the normal to the ab plane": 6.8, "at 43° from the normal to the bc plane": 35}, "electron_density_of_states_mass_mₑ": 9.6, "effective_density_of_conduction_states_at_300_K_per_cm3": 7.5e+20, "distance_to_the_next_conduction_band_of_its_spin_eV": 0.0, "hole_mass_mₑ": 12, "hole_masses_by_direction_mₑ": {"at 10° from b": 7.4, "at 11° from the normal to the bc plane": 13, "at 10° from the normal to the ab plane": 22}, "hole_density_of_states_mass_mₑ": 10, "effective_density_of_valence_states_at_300_K_per_cm3": 8.3e+20, "distance_to_the_next_valence_band_of_its_spin_eV": 0.0}, "structure": {"cell": {"a": 6.775, "b": 7.16, "c": 7.507, "alpha": 93.48, "beta": 94.39, "gamma": 115.28}, "sites": [["Ba", "2i", 0.3193, 0.691, 0.1255], ["Ru", "1a", 0, 0, 0], ["Ru", "2i", 0.176, 0.3841, 0.6998], ["Ru", "2i", 0.1973, 0.8772, 0.6823], ["Ru", "2i", 0.3917, 0.2775, 0.3822], ["O", "2i", 0.0849, 0.2675, 0.9146], ["O", "2i", 0.0868, 0.7688, 0.4459], ["O", "2i", 0.1, 0.1297, 0.2529], ["O", "2i", 0.0999, 0.6011, 0.7702], ["O", "2i", 0.2727, 0.9943, 0.9276], ["O", "2i", 0.2902, 0.1738, 0.612], ["O", "2i", 0.3169, 0.512, 0.4854], ["O", "2i", 0.4801, 0.5605, 0.81], ["O", "2i", 0.4927, 0.9129, 0.6673]], "relaxed_in": "r²SCAN", "starting_structure": "a calculated one from the Materials Project"}, "ground_state": {"method": "r²SCAN", "program": "dft", "energy_above_hull_meV_per_atom": 0, "magnetic_order": "antiferromagnetic"}, "notes_on_the_results": {"notes": ["The gap of these bands, 0.20 eV, is well under HSE06's, 1.14, but HSE06 can overstate the gaps of such compounds, so either may be the nearer.", "The real crystal may be a metal, without these band edges.", "The magnetic cell is twice as large as the crystal's primitive cell. That folds the bands, so the next band can be the same one, brought from another wavevector.", "The remaining notes are on the crystal's structure and ground state.", "Against the structure on which the magnetic orders were first compared, the lowest one's relaxation shifts atoms by up to 0.07 Å.", "Without a U, the gap in r²SCAN of a compound with moments on an open d shell can be several times too narrow.", "The ground state leaves out spin–orbit coupling, which is strong on Ru, and can change or remove the moments, and with them the order and any gap."], "on_the_method": {"known_error": "We have no test on magnets or on bands as narrow as its electrons' and holes', whose masses depend strongly on the functional, and whose real carriers often hop as small polarons."}}, "run_times": {"this_property": ["r²SCAN single point with band energies, 10 runs (54 atoms, 90 k-points, spin-polarised): from 2.8 min (bands at 2 k-points) to 8.9 min (bands at 160 k-points) on 16 vCPUs, summing to 60 min.", "BoltzTraP2, band interpolation and Boltzmann transport (54 atoms, 26 bands, 574 irreducible k-points): 14 s on 4 vCPUs (AMD EPYC).", "Together these used 16 vCPU-hours."]}}